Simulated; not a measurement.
{"formula": "Ho2CF2", "space_group": "P-3m1", "property": "effective masses", "method": {"name": "r²SCAN without spin–orbit coupling or phonons, as the bare bands' conductivity masses, averaged over each edge's carriers at 300 K", "program": "Our DFT code and BoltzTraP2 26.3.1", "known_error": "We have no test with 4f electrons in the core, and in our tests against HSE06 with spin–orbit coupling, r²SCAN's mean masses were 8% off for the electrons of 12 semiconductors and 13% off for the holes of nine, which were mostly too light."}, "notes": ["A carrier's mass is the harmonic mean over directions.", "The distance to the next band is the least at one k-point, among the states within 0.1 eV of the edge.", "Real 4f levels, which are left out, can lie within the gap, and then take the place of a band edge.", "The remaining notes are on the crystal's structure and ground state.", "Ho is calculated as trivalent, with its 4f electrons held in the core, so their moment and levels are left out. Its PAW file is pslibrary's, regenerated with an added f projector that was set by agreement with VASP.", "The gap in r²SCAN is typically 20 to 30% too narrow, by our tests."], "structure": {"cell": {"a": 3.633, "c": 6.25}, "sites": [["Ho", "2d", "1/3", "2/3", 0.2144], ["C", "1a", 0, 0, 0], ["F", "2d", "1/3", "2/3", 0.6125]], "relaxed_in": "r²SCAN", "starting_structure": "a calculated one from the Materials Project"}, "values": {"electron_mass_mₑ": 0.54, "electron_masses_by_direction_mₑ": {"in the ab plane": 0.46, "along c": 0.85}, "electron_density_of_states_mass_mₑ": 1.3, "effective_density_of_conduction_states_at_300_K_per_cm3": 3.9e+19, "conduction_bottom_at": "M", "distance_to_the_next_conduction_band_eV": 3.1, "hole_mass_mₑ": 2.3, "hole_masses_by_direction_mₑ": {"in the ab plane": 1.6, "along c": 16}, "hole_density_of_states_mass_mₑ": 8.0, "effective_density_of_valence_states_at_300_K_per_cm3": 5.6e+20, "valence_top_at": "A", "distance_to_the_next_valence_band_eV": 0.0}, "ground_state": {"method": "r²SCAN", "program": "our DFT code", "energy_above_hull_meV_per_atom": 0, "magnetic_order_without_4f_moments": "none"}, "notes_on_the_results": {"notes": ["Two bands meet at the valence top."]}, "run_times": {"this_property": ["Our DFT code, r²SCAN single point with band energies, 6 runs (5 atoms, 196 k-points): from 4 s (bands at 1 k-point) to 7 s (bands at 320 k-points) on 4 vCPUs (AMD EPYC), summing to 37 s.", "BoltzTraP2, band interpolation and Boltzmann transport (5 atoms, 3 bands, 597 irreducible k-points): 11 s on 4 vCPUs (AMD EPYC).", "Together these used 3.2 vCPU-minutes."]}}